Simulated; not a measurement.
{"formula": "Sr2RhZn3Ga4", "space_group": "P-4m2", "property": "optical response and colour of a metal", "method": {"name": "r²SCAN", "program": "dft", "known_error": "In our tests on 21 metals, its reflectance near 633 nm missed the measured one by 4 percentage points in the median, but by 19 to 28 in copper, TiN and AuAl₂, and in an earlier test by 38 in VN."}, "notes": ["The spectrum is that of independent particles, without local fields or spin–orbit coupling. The free electrons' damping isn't calculated, but taken as 0.1 eV. The transitions between bands are smeared by 0.1 eV, and their lifetimes, which would smooth peaks and dips, are left out.", "A reflectance is a flat surface's at normal incidence, and the colour is that of its mirror reflection in daylight. They and ε are means over polarisations. The film is free-standing and has that mean ε, and the sunlight is AM1.5G. The sphere is far smaller than the wavelength, and a value for a range is a mean over photon energy.", "The lowest plasmon is taken as the first energy at which ε₁ rises through zero with an ε₂ under 2, or under 5 if that zero is sharp. The strongest peak of energy loss can lie far higher. Over 8 eV ε₁ often grazes zero, so the plasmon can be many eV wide, and another zero could have counted. Its energy hasn't been tested against measurement."], "values": {"unscreened_plasma_energy_of_free_electrons_eV": 5.03, "least_unscreened_plasma_energy_over_polarisations_eV": 3.16, "polarisation_of_plasmon_and_onset": "across c", "lowest_plasmon_eV": 12.32, "interband_onset_eV": null, "reflectance_percent": {"450 nm": 52, "550 nm": 62, "633 nm": 71, "650 nm": 72}, "permittivity_at_633_nm": {"ε1": -15, "ε2": 14}, "interband_ε2": {"0.5 eV": 58, "0.75 eV": 58, "1 eV": 29, "1.25 eV": 28, "1.5 eV": 33, "2 eV": 13, "3 eV": 11, "5 eV": 5.8}, "plasmonic_quality_−ε1/ε2_at_633_nm": 1.0, "colour_CIELAB": {"L*": 83, "a*": 5, "b*": 10, "C*": 11}, "sunlight_absorbed_by_an_opaque_piece_percent": 33, "daylight_through_a_10_nm_film_percent": 35, "width_of_hyperbolic_range_eV": 0.0, "absorption_of_a_small_sphere_in_water_um2_per_um3": {"400 to 700 nm": 21, "700 to 1350 nm": 4.3}, "mean_interband_ε2_from_800_to_2500_nm": 40}, "structure": {"cell": {"a": 4.326, "c": 10.629}, "sites": [["Sr", "2g", 0, 0.5, 0.2466], ["Rh", "1a", 0, 0, 0], ["Zn", "1b", 0.5, 0.5, 0], ["Zn", "2g", 0, 0.5, 0.6359], ["Ga", "1c", 0.5, 0.5, 0.5], ["Ga", "1d", 0, 0, 0.5], ["Ga", "2g", 0, 0.5, 0.8801]], "relaxed_in": "r²SCAN", "starting_structure": "a calculated one from the Alexandria database"}, "ground_state": {"method": "r²SCAN", "program": "dft", "energy_above_hull_meV_per_atom": 65, "magnetic_order": "none"}, "notes_on_the_results": {"notes": ["The free electrons' plasma energy is 5.03 eV (5.7 across c and 3.2 along c). The plasmon is given for light polarised across c, where the crystal conducts best. With the transitions between bands, the lowest plasmon lies at 12.32 eV, where that polarisation's ε₁ rises through zero and ε₂, with the free electrons' part, is 0.63.", "Up to 8 eV, the mean ε₂ of the transitions between bands has a local peak of 9.1 at 4.0 eV. For light polarised across c, the ε₂ of the transitions between bands is already over 1 at 0.3 eV, the lowest energy that is looked at, so no onset is given. A clear window, in which it stays under 1 just above the plasmon, is looked for only where the plasmon lies under 5 eV.", "At 633 nm, by axis, ε is −18 + 16i across c and −8.3 + 12i along c. Depending on the polarisation, it reflects 75% across c and 63% along c, a contrast of 12 points.", "Between 0.5 and 5 eV, a small sphere of it in water absorbs with its most prominent peak at 3.62 eV, where its cross-section for each volume is 56 μm² per μm³ and ε is −3.0 + 5.9i for the polarisation that absorbs most. By 5 eV that cross-section has risen further, to 90. The sphere's plasmon needs ε₁ near −3.5 and a small ε₂.", "From 2.45 eV to 3.03 eV, ε₁ is negative for one polarisation and positive for another, and that is the widest of several such stretches. But to count as hyperbolic it has to be larger in size than ε₂ in both, and no such range is 0.05 eV wide. Within that stretch it comes nearest at 2.80 eV, where ε is −6.0 + 8.9i across c and 4.1 + 11i along c."]}, "run_times": {"this_property": ["r²SCAN single point with independent-particle optics (10 atoms, 294 k-points, 147-point k-mesh for the optics, 138 bands, k·p interpolation between the k-points): 2.3 min on 4 vCPUs (Intel Xeon)."]}}